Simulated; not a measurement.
{"formula": "CoPt", "space_group": "P4/mmm", "property": "core-level shift in X-ray photoemission", "of": {"line": "Pt 4f", "reference": "platinum, in space group 225"}, "method": {"name": "r²SCAN without spin–orbit coupling, with a core electron lifted to the Fermi level on one atom in a supercell of 54 atoms, and the valence electrons relaxed (ΔSCF). Our own script subtracts the reference crystal's result", "program": "VASP 6.6.1", "known_error": "Our only tests on magnets were ten lines of Fe, Co, Ni, NiO, Co₃Sn₂S₂, CuBi₂O₄ and VN (to which r²SCAN gives moments), of which divalent Cu's lay 1.5 eV below the measured one, and the others from 0.7 below to 0.4 above, while in ionic oxides without moments most lines were about 1 eV too high."}, "notes": ["A positive shift is a higher binding energy than the reference's. The initial-state part is from the level's depth in the ground state, and the screening part is positive where the hole is screened less well than in the reference. Satellites, vibrations and surfaces are left out.", "The level's depth is from the crystal's own cell, and the screening part from two runs of the supercell with the same settings, with the hole and without. There the hole's atom is a species of its own, and the others may have softer PAW files.", "The reference was calculated at its measured structure.", "The remaining notes are on the crystal's structure and ground state.", "r²SCAN puts the magnetic metals Cr, Fe and Co too low in energy beside many of their compounds, so one that has been made can seem unstable, most of all where that element is among its competing phases.", "r²SCAN can give a metal moments that are too large, or that the real one lacks, and can choose the wrong order."], "structure": {"cell": {"a": 2.675, "c": 3.732}, "sites": [["Co", "1a", 0, 0, 0], ["Pt", "1d", 0.5, 0.5, 0.5]], "relaxed_in": "r²SCAN", "starting_structure": "a measured one from the Crystallography Open Database"}, "values": {"binding_energy_from_the_fermi_level_eV": 71.68, "binding_energy_shift_eV": 0.61, "initial_state_part_eV": 0.15, "screening_part_eV": 0.46, "counted_from": "the Fermi level", "reference_counted_from": "the Fermi level"}, "ground_state": {"method": "r²SCAN", "program": "our DFT code", "energy_above_hull_meV_per_atom": 3, "magnetic_order": "ferromagnetic"}, "notes_on_the_results": {"notes": ["The spins were started in the crystal's ferromagnetic order. The reference, platinum, is calculated with no moments allowed, so any shift includes what the moments themselves do. The calculated moment on Pt, if it is real, would split the line into a multiplet. That is left out, since the level is averaged over both spins, so a spectrum's tallest peak may lie elsewhere."]}, "run_times": {"this_property": ["VASP, r²SCAN ground state with its core levels, 2 runs: 17 s (1 atom, 24×24×24 k-mesh) and 2.5 min (2 atoms, 7,776 k-points, spin-polarised) on 16 vCPUs (AMD EPYC).", "VASP, r²SCAN ΔSCF core-level binding energy from a ground state and a core-hole run, 2 runs: 4.8 min (27 atoms, 4×4×4 k-mesh) and 49 min (54 atoms, 36 k-points, spin-polarised) on 16 vCPUs (AMD EPYC).", "Together these used 15 vCPU-hours.", "Its runs, timed or not, include those on its reference."]}}